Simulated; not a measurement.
{"formula": "Zr6CuZn5", "space_group": "Immm", "property": "optical response and colour of a metal", "method": {"name": "r²SCAN", "program": "dft", "known_error": "In our tests on 21 metals, its reflectance near 633 nm missed the measured one by 4 percentage points in the median, but by 19 to 28 in copper, TiN and AuAl₂, and in an earlier test by 38 in VN."}, "notes": ["The spectrum is that of independent particles, without local fields or spin–orbit coupling. The free electrons' damping isn't calculated, but taken as 0.1 eV. The transitions between bands are smeared by 0.1 eV, and their lifetimes, which would smooth peaks and dips, are left out.", "A reflectance is a flat surface's at normal incidence, and the colour is that of its mirror reflection in daylight. They and ε are means over polarisations. The film is free-standing and has that mean ε, and the sunlight is AM1.5G. The sphere is far smaller than the wavelength, and a value for a range is a mean over photon energy. The dip is the lowest clear local minimum from 390 to 750 nm, and its place is only rough.", "The lowest plasmon is taken as the first energy at which ε₁ rises through zero with an ε₂ under 2, or under 5 if that zero is sharp. The strongest peak of energy loss can lie far higher. Over 8 eV ε₁ often grazes zero, so the plasmon can be many eV wide, and another zero could have counted. Its energy hasn't been tested against measurement."], "structure": {"cell": {"a": 4.687, "b": 6.624, "c": 14.061}, "sites": [["Zr", "4g", 0, 0.2466, 0], ["Zr", "8l", 0, 0.2518, 0.3347], ["Cu", "2b", 0, 0.5, 0.5], ["Zn", "2c", 0.5, 0.5, 0], ["Zn", "4i", 0, 0, 0.1675], ["Zn", "4j", 0.5, 0, 0.3331]], "relaxed_in": "r²SCAN", "starting_structure": "a calculated one from the Alexandria database"}, "values": {"unscreened_plasma_energy_of_free_electrons_eV": 2.84, "least_unscreened_plasma_energy_over_polarisations_eV": 2.59, "polarisation_of_plasmon_and_onset": "along a", "lowest_plasmon_eV": 15.12, "interband_onset_eV": null, "reflectance_percent": {"450 nm": 50, "550 nm": 56, "633 nm": 55, "650 nm": 54}, "permittivity_at_633_nm": {"ε1": 5.8, "ε2": 26}, "dip_in_reflectance": {"wavelength_nm": 450, "reflectance_percent": 50}, "interband_ε2": {"0.5 eV": 36, "0.75 eV": 37, "1 eV": 31, "1.25 eV": 24, "1.5 eV": 21, "2 eV": 26, "3 eV": 17, "5 eV": 6.8}, "colour_CIELAB": {"L*": 79, "a*": -1, "b*": 4, "C*": 5}, "sunlight_absorbed_by_an_opaque_piece_percent": 46, "daylight_through_a_10_nm_film_percent": 20, "width_of_hyperbolic_range_eV": 0.0, "absorption_of_a_small_sphere_in_water_um2_per_um3": {"400 to 700 nm": 13, "700 to 1350 nm": 4.9}, "mean_interband_ε2_from_800_to_2500_nm": 30}, "ground_state": {"method": "r²SCAN", "program": "dft", "energy_above_hull_meV_per_atom": 19, "magnetic_order": "none"}, "notes_on_the_results": {"notes": ["The free electrons' plasma energy is 2.84 eV (3.0 along a, 2.9 along b and 2.6 along c). The plasmon is given for light polarised along a, where the crystal conducts best. That polarisation's ε₁ first rises through zero at 0.43 eV, but with an ε₂ of 43 that is too damped to count as a plasmon. The lowest zero that is sharp, or has little loss, is the plasmon at 15.12 eV.", "Up to 8 eV, the mean ε₂ of the transitions between bands has local peaks of 26 at 2.0 eV and 9.5 at 7.7 eV. For light polarised along a, the ε₂ of the transitions between bands is already over 1 at 0.3 eV, the lowest energy that is looked at, so no onset is given. A clear window, in which it stays under 1 just above the plasmon, is looked for only where the plasmon lies under 5 eV.", "The absorption of a small sphere of it in water has no strong, clear peak between 0.5 and 5 eV, but rises to 73 μm² per μm³ by 5 eV. The sphere's plasmon needs ε₁ near −3.5 and a small ε₂.", "From 6.60 eV to 6.93 eV, ε₁ is negative for one polarisation and positive for another, and that is the widest of several such stretches. But to count as hyperbolic it has to be larger in size than ε₂ in both, and no such range is 0.05 eV wide. Within that stretch it comes nearest at 6.79 eV, where ε is 0.14 + 6.5i along a, 0.07 + 6.7i along b and −0.14 + 6.6i along c."]}, "run_times": {"this_property": ["r²SCAN single point with independent-particle optics (12 atoms, 243 k-points, 171 bands, k·p interpolation between the k-points): 2.7 min on 4 vCPUs (AMD EPYC)."]}}